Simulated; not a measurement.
{"series": "Al vacancy at the dislocations of AlAs", "what_changes": "the dislocation", "about": "These values are gathered from the members' own records, and the series may have further members that aren't given here. A pair of members is compared in the methods that have both. The methods disagree on it if two put it in opposite orders, each by more than any stated margin, and it's otherwise too close to tell if one is within that margin. Signs are counted likewise. A percentage is null where the mean size is within the margin. Agreement between methods doesn't show that they're right.", "quantities": [{"quantity": "the binding energy at the best place found, with the Fermi level at mid-gap unless a note says otherwise, in eV (positive for attraction)", "methods_and_checks": ["Plane-wave PAW DFT, on periodic arrays of dislocations 1 to 4 nm apart. r²SCAN relaxed the structures, and the other methods are single points. This kind of calculation missed its small check against measurements. In Si, r²SCAN binds neutral O 44% and neutral B 90% more strongly than measured, and neutral Au 53% more weakly, though measurements average over sites. A weaker check of sites, mostly against images of nitride alloys, passed with 9 of 10: in eight cases in GaN, AlN and diamond (four from one experiment) r²SCAN puts the solute on the observed side of the core, as its size alone would, and in GaN it picks the dislocation that gathers more Al, but not the one that gathers more Mg. Binding energies in other hosts, and the charge levels, are unchecked."], "members": [{"member": "90° Shockley partial (Al core; double period)", "note": "Its charge is +1 at the core and −2 in the perfect crystal. Its record lists doubts.", "r²SCAN": 3.27, "HSE06": 3.57, "dielectric-dependent r²SCAN hybrid": 3.45}, {"member": "90° Shockley partial (As core; double period)", "note": "Its charge is −1 at the core and −2 in the perfect crystal. Its record lists doubts.", "r²SCAN": 1.97, "HSE06": 2.19, "dielectric-dependent r²SCAN hybrid": 2.07}, {"member": "30° Shockley partial (Al core)", "note": "Its charge is +1 at the core and −2 in the perfect crystal. Its record lists doubts.", "r²SCAN": 2.66, "HSE06": 2.94, "dielectric-dependent r²SCAN hybrid": 2.85}, {"member": "30° Shockley partial (As core)", "note": "Its charge is −2 at the core and −2 in the perfect crystal. Its record lists doubts.", "r²SCAN": 1.28, "HSE06": 1.3, "dielectric-dependent r²SCAN hybrid": 1.33}, {"member": "perfect 60° dislocation (Al core)", "note": "Its charge is −1 at the core and −2 in the perfect crystal. Its record lists doubts.", "r²SCAN": 3.36, "HSE06": 3.54, "dielectric-dependent r²SCAN hybrid": 3.51}, {"member": "perfect 60° dislocation (As core)", "note": "Its charge is +1 at the core and −2 in the perfect crystal. Its record lists doubts.", "r²SCAN": 2.14, "HSE06": 2.58, "dielectric-dependent r²SCAN hybrid": 2.34}], "agreement": {"margin": 0.03, "all methods": {"on_each_member's_sign": {"agree": 6, "disagree": 0}, "on_each_pair's_order": {"agree": 14, "disagree": 0, "too_close_to_tell": 1}}, "HSE06 against r²SCAN": {"on_each_member's_sign": {"agree": 6, "disagree": 0}, "on_each_pair's_order": {"agree": 14, "disagree": 0, "too_close_to_tell": 1}, "mean_difference": 0.24, "mean_absolute_difference_as_percent_of_the_mean_size": 9.8, "mean_absolute_difference_in_changes_between_members_as_percent_of_their_mean_size": 17.0}, "dielectric-dependent r²SCAN hybrid against r²SCAN": {"on_each_member's_sign": {"agree": 6, "disagree": 0}, "on_each_pair's_order": {"agree": 15, "disagree": 0}, "mean_difference": 0.145, "mean_absolute_difference_as_percent_of_the_mean_size": 5.9, "mean_absolute_difference_in_changes_between_members_as_percent_of_their_mean_size": 7.1}}}]}